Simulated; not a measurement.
{"material": "amorphous InYO₃ on GaN", "family": "amorphous insulators on GaN and silicon carbide", "design": {"channel": "GaN", "host": "Y", "guest": "In", "share": 0.5, "nitrogen": 0}, "what": "one cell of amorphous InYO₃", "formula": "In21Y21O63", "method": "Quenched from the melt with the learned potential PET-MAD, which also gave the vibrations, and relaxed with its cell in r²SCAN (our DFT code). The gap with vibrations is from one snapshot, so its difference from the gap at rest is noisy. A gap is at Γ. It passes over one filled level for every 20 anions, and up to as many empty ones that are spread over fewer than ten atoms. The optical permittivity is from r²SCAN in VASP.", "check_against_measurements": {"summary": "Barriers for holes were compared with 18 photoemission values from three groups, mostly of simple oxides on GaN. A change of insulator within one group's values was 0.63 eV off, against 1.03 eV for predicting no change, but among the metal oxides alone it was hardly better than predicting no change. Barriers for electrons failed the same check (1.6 eV off, no better than no change), and oxynitrides, the interface's own dipole and the other properties are unchecked.", "properties": {"barrier for holes": {"bar": "missed, with an error in a change of 0.63 eV, where 0.5 was allowed and predicting no change gives 1.03", "least_change_taken_as_resolved": "0.65 eV"}}, "failed": {"barrier for electrons": "an error in a change of 1.63 eV, against a bar of 0.50 and 1.60 for predicting no change"}}, "known_limit": "Against 12 measured cases on GaN and SiC, ten of this method's conduction edges were within about 0.8 eV, as often high as low. MgO's was about 3 eV too low, and that of an oxide of Al and Ti 1.5 eV too high. So a change in the barrier for electrons between insulators was no better than predicting none.", "caveats": ["By our own rule, a cell is partly crystallised if its cations' strongest Bragg peak is over half a perfect crystal's. Glassy ones have 0.15 to 0.4 of it, and some lie between.", "The hybrid's gaps of these glasses can miss those of real films by about 2 eV either way. Silica's is 9.9 eV against a measured 8.9 (Afanas'ev and Stesmans, 2000), and MgO's barriers on GaN are 2.3 eV for holes and 0.1 for electrons, against a measured 1.2 and 2.8 (Supardan and colleagues, 2019)."], "quench_ps": 13.8, "partly_crystallised": false, "density_g_cm3": 5.582, "optical_permittivity_zz": 3.893, "gap_ev": {"r2scan": 2.525, "hse06": 3.505, "dielectric_dependent_pbe0": 4.296, "dielectric_dependent_pbe0_with_vibrations": 4.126}, "cations": {"In": {"anions_around": 5.19, "median_bond_angstrom": 2.15}, "Y": {"anions_around": 6.19, "median_bond_angstrom": 2.293}}, "largest_force_left_ev_angstrom": 0.035, "structure_from_learned_potential": {"lattice_angstrom": [[11.644, 0.0, 0.0], [0.0, 11.644, 0.0], [0.0, 0.0, 11.644]], "sites_fractional": [["O", 0.8376, 0.1337, 0.5432], ["In", 0.3761, 0.798, 0.3449], ["In", 0.1841, 0.7977, 0.5752], ["Y", 0.7555, 0.6299, 0.8247], ["In", 0.6358, 0.8615, 0.7486], ["O", 0.3979, 0.4027, 0.1464], ["O", 0.8567, 0.6005, 0.9841], ["In", 0.1175, 0.3722, 0.8237], ["O", 0.2078, 0.7852, 0.2795], ["O", 0.8725, 0.6319, 0.4176], ["In", 0.737, 0.6987, 0.5242], ["O", 0.9648, 0.5107, 0.1839], ["O", 0.9143, 0.2087, 0.1127], ["In", 0.0255, 0.3377, 0.1772], ["O", 0.4494, 0.4056, 0.4142], ["O", 0.0748, 0.7531, 0.7145], ["O", 0.1905, 0.4179, 0.3953], ["O", 0.2105, 0.213, 0.8562], ["O", 0.5848, 0.9935, 0.8523], ["In", 0.8513, 0.2867, 0.6352], ["O", 0.0203, 0.8676, 0.5176], ["O", 0.4914, 0.2801, 0.9088], ["In", 0.9029, 0.044, 0.1761], ["O", 0.7453, 0.8695, 0.6111], ["O", 0.4036, 0.1146, 0.7696], ["O", 0.0685, 0.7336, 0.9623], ["O", 0.7194, 0.3795, 0.527], ["Y", 0.0038, 0.0549, 0.5079], ["O", 0.4367, 0.4857, 0.6742], ["O", 0.9051, 0.9528, 0.0311], ["O", 0.3814, 0.6726, 0.9397], ["Y", 0.5181, 0.5382, 0.2937], ["Y", 0.6036, 0.1657, 0.7771], ["Y", 0.9454, 0.8051, 0.3576], ["O", 0.1884, 0.2705, 0.1724], ["O", 0.2334, 0.9377, 0.7277], ["O", 0.6116, 0.6601, 0.3995], ["O", 0.466, 0.8369, 0.7093], ["Y", 0.4669, 0.6491, 0.7631], ["O", 0.5271, 0.2867, 0.6528], ["In", 0.6394, 0.7912, 0.2775], ["Y", 0.3043, 0.2578, 0.0245], ["O", 0.287, 0.4179, 0.9098], ["O", 0.957, 0.0025, 0.3319], ["O", 0.6063, 0.7359, 0.8772], ["O", 0.9846, 0.2627, 0.7621], ["Y", 0.7074, 0.0144, 0.4736], ["In", 0.3362, 0.5334, 0.0374], ["O", 0.7338, 0.7352, 0.1337], ["Y", 0.7617, 0.2632, 0.2243], ["Y", 0.4126, 0.9906, 0.9413], ["In", 0.0354, 0.5555, 0.0048], ["O", 0.1296, 0.6304, 0.5027], ["O", 0.9182, 0.3114, 0.3296], ["Y", 0.8641, 0.2746, 0.9226], ["Y", 0.1596, 0.598, 0.3112], ["O", 0.4038, 0.1126, 0.0797], ["In", 0.8961, 0.7769, 0.0316], ["O", 0.9607, 0.4231, 0.5613], ["O", 0.6058, 0.5106, 0.8433], ["Y", 0.92, 0.8542, 0.7065], ["Y", 0.3217, 0.313, 0.302], ["O", 0.7684, 0.8549, 0.383], ["O", 0.7564, 0.1331, 0.8925], ["O", 0.5721, 0.0701, 0.5862], ["Y", 0.5504, 0.2528, 0.4703], ["In", 0.5408, 0.7309, 0.0419], ["O", 0.8094, 0.8248, 0.8605], ["O", 0.6357, 0.631, 0.6577], ["In", 0.7756, 0.5426, 0.1375], ["O", 0.2932, 0.6757, 0.6779], ["O", 0.1492, 0.1623, 0.5604], ["In", 0.1651, 0.7942, 0.1085], ["In", 0.6188, 0.4434, 0.6703], ["Y", 0.7186, 0.9813, 0.9854], ["In", 0.5844, 0.407, 0.9846], ["In", 0.1091, 0.3304, 0.5266], ["In", 0.0205, 0.5878, 0.6451], ["O", 0.0309, 0.3755, 0.9906], ["O", 0.4742, 0.716, 0.2103], ["O", 0.716, 0.0788, 0.1513], ["Y", 0.4004, 0.9856, 0.6266], ["In", 0.1399, 0.0963, 0.745], ["O", 0.3415, 0.6147, 0.374], ["O", 0.9917, 0.0209, 0.6993], ["Y", 0.3112, 0.5296, 0.5451], ["O", 0.7447, 0.3666, 0.0533], ["O", 0.3136, 0.8809, 0.4897], ["O", 0.5825, 0.5517, 0.0928], ["O", 0.1888, 0.592, 0.1167], ["In", 0.8423, 0.4566, 0.4105], ["O", 0.4249, 0.1707, 0.3478], ["O", 0.2618, 0.8841, 0.989], ["O", 0.742, 0.332, 0.7693], ["O", 0.6618, 0.1604, 0.3516], ["Y", 0.2147, 0.7709, 0.8367], ["O", 0.0488, 0.5336, 0.8137], ["O", 0.7071, 0.4478, 0.2791], ["Y", 0.5275, 0.0632, 0.221], ["Y", 0.3704, 0.3141, 0.756], ["O", 0.5256, 0.9172, 0.3403], ["O", 0.2151, 0.3933, 0.6564], ["O", 0.8604, 0.662, 0.6671], ["O", 0.5445, 0.9145, 0.0685], ["O", 0.9978, 0.7695, 0.1836]]}, "structure_after_r2scan": {"lattice_angstrom": [[11.714, -0.191, -0.128], [-0.191, 11.895, -0.011], [-0.128, -0.011, 11.29]], "sites_fractional": [["O", 0.8756, 0.1504, 0.5587], ["In", 0.3842, 0.7699, 0.3498], ["In", 0.1808, 0.7826, 0.5382], ["Y", 0.7469, 0.6438, 0.8305], ["In", 0.659, 0.8857, 0.7434], ["O", 0.4325, 0.4069, 0.1144], ["O", 0.8553, 0.6086, 0.9894], ["In", 0.1218, 0.3676, 0.8296], ["O", 0.2139, 0.774, 0.2968], ["O", 0.8262, 0.6522, 0.4389], ["In", 0.6745, 0.7284, 0.5094], ["O", 0.9659, 0.5171, 0.1947], ["O", 0.9173, 0.2252, 0.1424], ["In", 0.0442, 0.3525, 0.1909], ["O", 0.4209, 0.3834, 0.4083], ["O", 0.0977, 0.7644, 0.7013], ["O", 0.1581, 0.4196, 0.3569], ["O", 0.2281, 0.2043, 0.8657], ["O", 0.5712, 0.9972, 0.8477], ["In", 0.8481, 0.2959, 0.6516], ["O", 0.0283, 0.8655, 0.4955], ["O", 0.4912, 0.2719, 0.9025], ["In", 0.8897, 0.063, 0.1965], ["O", 0.7903, 0.9048, 0.6257], ["O", 0.3451, 0.1339, 0.6583], ["O", 0.0597, 0.7508, 0.9594], ["O", 0.7097, 0.3688, 0.5385], ["Y", 0.0266, 0.0538, 0.5131], ["O", 0.4303, 0.4813, 0.6606], ["O", 0.9039, 0.9562, 0.0615], ["O", 0.3804, 0.6549, 0.9006], ["Y", 0.4912, 0.5214, 0.279], ["Y", 0.6116, 0.1747, 0.7895], ["Y", 0.9047, 0.807, 0.3589], ["O", 0.202, 0.2693, 0.1695], ["O", 0.3236, 0.9219, 0.7817], ["O", 0.5594, 0.6836, 0.3641], ["O", 0.5439, 0.8173, 0.616], ["Y", 0.4726, 0.6528, 0.7248], ["O", 0.5252, 0.2849, 0.6635], ["In", 0.6279, 0.8079, 0.2453], ["Y", 0.3296, 0.2536, 0.0287], ["O", 0.2871, 0.4075, 0.9089], ["O", 0.9055, 0.0062, 0.3622], ["O", 0.5944, 0.7502, 0.851], ["O", 0.9723, 0.2822, 0.7848], ["Y", 0.74, 0.036, 0.4858], ["In", 0.3262, 0.5362, 0.0321], ["O", 0.7777, 0.7413, 0.182], ["Y", 0.7633, 0.2839, 0.2462], ["Y", 0.422, 0.9532, 0.9637], ["In", 0.0285, 0.5631, 0.9956], ["O", 0.1126, 0.6145, 0.4984], ["O", 0.9152, 0.3436, 0.3594], ["Y", 0.8622, 0.2798, 0.9437], ["Y", 0.1302, 0.5998, 0.3004], ["O", 0.4187, 0.0961, 0.0783], ["In", 0.9034, 0.7829, 0.0474], ["O", 0.9429, 0.443, 0.5836], ["O", 0.5967, 0.5181, 0.8491], ["Y", 0.9428, 0.8568, 0.7308], ["Y", 0.2774, 0.2622, 0.3467], ["O", 0.7239, 0.8659, 0.3949], ["O", 0.7664, 0.128, 0.8944], ["O", 0.5952, 0.0769, 0.5994], ["Y", 0.5395, 0.2501, 0.478], ["In", 0.5269, 0.7011, 0.0151], ["O", 0.8059, 0.8391, 0.8765], ["O", 0.651, 0.6112, 0.6442], ["In", 0.785, 0.5537, 0.1562], ["O", 0.3019, 0.6775, 0.6492], ["O", 0.1314, 0.1915, 0.4484], ["In", 0.1666, 0.7877, 0.1218], ["In", 0.6152, 0.4382, 0.6821], ["Y", 0.7242, 0.9815, 0.9913], ["In", 0.5792, 0.4108, 0.9933], ["In", 0.0602, 0.3445, 0.492], ["In", 0.0217, 0.5953, 0.6602], ["O", 0.0286, 0.3852, 0.9997], ["O", 0.4168, 0.6557, 0.153], ["O", 0.7099, 0.0793, 0.1577], ["Y", 0.4271, 0.9728, 0.6097], ["In", 0.2149, 0.0642, 0.7601], ["O", 0.3328, 0.5975, 0.3698], ["O", 0.0604, 0.0088, 0.701], ["Y", 0.292, 0.5164, 0.5353], ["O", 0.7369, 0.3631, 0.0664], ["O", 0.3212, 0.8768, 0.4901], ["O", 0.6156, 0.5684, 0.0925], ["O", 0.1781, 0.595, 0.1031], ["In", 0.8176, 0.4791, 0.4409], ["O", 0.419, 0.1499, 0.3635], ["O", 0.2754, 0.8537, 0.0051], ["O", 0.7359, 0.3327, 0.7882], ["O", 0.661, 0.1706, 0.3619], ["Y", 0.2252, 0.7494, 0.8378], ["O", 0.0976, 0.5463, 0.8215], ["O", 0.6978, 0.4566, 0.294], ["Y", 0.5258, 0.0694, 0.2378], ["Y", 0.3604, 0.3133, 0.7409], ["O", 0.4918, 0.9041, 0.3006], ["O", 0.1931, 0.3766, 0.6364], ["O", 0.8812, 0.6773, 0.7125], ["O", 0.5697, 0.8719, 0.0698], ["O", 0.0082, 0.7579, 0.2065]]}, "run_times": ["r²SCAN and HSE06 on the channel's crystal in our DFT code (4 atoms): 11 s on 16 vCPUs (Intel Xeon).", "melt, quench and vibrations of the glass with PET-MAD, 6 runs (105 atoms): 1,667 to 2,089 s each on 4 vCPUs (AMD EPYC).", "r²SCAN relaxation of the glass in our DFT code, 6 runs (105 atoms): 110 to 444 s each on 16 vCPUs (AMD EPYC, Intel Xeon).", "levels of the glass in our DFT code, once with HSE06 and twice with dielectric-dependent PBE0, 6 runs (105 atoms): 221 to 501 s each on 16 vCPUs (AMD EPYC, Intel Xeon).", "melt and quench of the insulator on the channel with PET-MAD, 10 runs (287 atoms): 706 to 2,665 s each on 16 vCPUs (AMD EPYC, Intel Xeon).", "r²SCAN relaxation of the stack in our DFT code, 10 runs (377 atoms): 378 to 695 s each on 16 vCPUs (AMD EPYC)."]}